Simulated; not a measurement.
{"series": "Core levels after a step on α-cristobalite SiO₂(101) with 4.9 single silanols per nm²: first VL₄ binds at O–H and loses L as HL; and in this step H₂O replaces the grafted group's L with OH, releasing HL", "what_changes": "the ligand L", "about": "These values are gathered from the members' own records, and the series may have further members that aren't given here. A pair of members is compared in the methods that have both. The methods disagree on it if two put it in opposite orders, each by more than any stated margin, and it's otherwise too close to tell if one is within that margin. Signs are counted likewise. A percentage is null where the mean size is within the margin. Agreement between methods doesn't show that they're right.", "quantities": [{"quantity": "V 2p3/2 binding energy from the clean face's vacuum level, in eV", "methods_and_checks": ["Plane-wave PAW DFT in VASP 6.6.1, as the difference of total energies with and without a core hole, corrected on a surface for the hole's periodic images. Each functional takes the same structure, which r²SCAN+rVV10 in our DFT code relaxed, mostly from a learned potential's proposal. Each element's binding energies are tied to one measured line, so the functionals' agreement on their size shows little, and it's their changes between members that test them. The runs have a frozen core, and on our test molecules r²SCAN's 2p shifts of Al, Si, P and S were on average 6 to 7% larger than all-electron PySCF's, by up to 0.6 eV, and some metals' were off by as large a share or more. A small shift whose initial- and final-state parts nearly cancel can be off by a larger one. A member with unlike atoms of an element gives the sort that its note names. Unless the quantity names an element, that atom can be of another element from one member to the next, as the one that binds comes first. Outside metals each face has its own zero, its vacuum level, so a change of binding energy between faces includes that of their potentials, and spectra wouldn't show it as it stands. Members can differ in their site and coverage, and their own records have the known errors."], "members": [{"member": "Cl", "note": "2p3/2 of V in Cl2HOV, bonded to O and 2 Cl, and to O of the surface; its own record has a doubt; its sort is unchecked against measurements. Its energy was slow to settle, probably as electrons drifted into a level that the hole pulls down, so every functional's value may include some or all of that transfer. Its values, but for PBEsol's, are from a second start, which stops sooner, with less transfer of electrons, and where a transfer is real the first may be the better.", "r²SCAN": 522.51, "HSE06": 522.53, "PBEsol": 522.0}, {"member": "NMe₂", "note": "2p3/2 of V in C4H13N2OV, bonded to 2 N and O, and to O of the surface; its own record has a doubt; its sort is unchecked against measurements. Its energy was slow to settle, probably as electrons drifted into a level that the hole pulls down, so every functional's value may include some or all of that transfer.", "r²SCAN": 520.81, "HSE06": 520.37, "PBEsol": 520.6}], "agreement": {"margin": 0.1, "all methods": {"on_each_member's_sign": {"agree": 2, "disagree": 0}, "on_each_pair's_order": {"agree": 1, "disagree": 0}}, "HSE06 against r²SCAN": {"on_each_member's_sign": {"agree": 2, "disagree": 0}, "on_each_pair's_order": {"agree": 1, "disagree": 0}, "mean_difference": -0.21, "mean_absolute_difference_as_percent_of_the_mean_size": 0.0, "mean_absolute_difference_in_changes_between_members_as_percent_of_their_mean_size": 27.1}, "PBEsol against r²SCAN": {"on_each_member's_sign": {"agree": 2, "disagree": 0}, "on_each_pair's_order": {"agree": 1, "disagree": 0}, "mean_difference": -0.36, "mean_absolute_difference_as_percent_of_the_mean_size": 0.1, "mean_absolute_difference_in_changes_between_members_as_percent_of_their_mean_size": 17.6}}}, {"quantity": "O 1s binding energy from the clean face's vacuum level, in eV", "methods_and_checks": ["Plane-wave PAW DFT in VASP 6.6.1, as the difference of total energies with and without a core hole, corrected on a surface for the hole's periodic images. Each functional takes the same structure, which r²SCAN+rVV10 in our DFT code relaxed, mostly from a learned potential's proposal. Each element's binding energies are tied to one measured line, so the functionals' agreement on their size shows little, and it's their changes between members that test them. The runs have a frozen core, and on our test molecules r²SCAN's 2p shifts of Al, Si, P and S were on average 6 to 7% larger than all-electron PySCF's, by up to 0.6 eV, and some metals' were off by as large a share or more. A small shift whose initial- and final-state parts nearly cancel can be off by a larger one. A member with unlike atoms of an element gives the sort that its note names. Unless the quantity names an element, that atom can be of another element from one member to the next, as the one that binds comes first. Outside metals each face has its own zero, its vacuum level, so a change of binding energy between faces includes that of their potentials, and spectra wouldn't show it as it stands. Members can differ in their site and coverage, and their own records have the known errors."], "members": [{"member": "Cl", "note": "1s of O in Cl2HOV, bonded to H and V; its sort is unchecked against measurements", "r²SCAN": 537.48, "HSE06": 537.51, "PBEsol": 537.47}, {"member": "NMe₂", "note": "1s of O in C4H13N2OV, bonded to H and V; its sort is unchecked against measurements", "r²SCAN": 537.82, "HSE06": 537.82, "PBEsol": 537.85}], "agreement": {"margin": 0.1, "all methods": {"on_each_member's_sign": {"agree": 2, "disagree": 0}, "on_each_pair's_order": {"agree": 1, "disagree": 0}}, "HSE06 against r²SCAN": {"on_each_member's_sign": {"agree": 2, "disagree": 0}, "on_each_pair's_order": {"agree": 1, "disagree": 0}, "mean_difference": 0.015, "mean_absolute_difference_as_percent_of_the_mean_size": 0.0, "mean_absolute_difference_in_changes_between_members_as_percent_of_their_mean_size": 8.8}, "PBEsol against r²SCAN": {"on_each_member's_sign": {"agree": 2, "disagree": 0}, "on_each_pair's_order": {"agree": 1, "disagree": 0}, "mean_difference": 0.01, "mean_absolute_difference_as_percent_of_the_mean_size": 0.0, "mean_absolute_difference_in_changes_between_members_as_percent_of_their_mean_size": 11.8}}}, {"quantity": "shift from the substrate's own line, of a surface atom that the species has changed, in eV", "methods_and_checks": ["Plane-wave PAW DFT in VASP 6.6.1, as the difference of total energies with and without a core hole, corrected on a surface for the hole's periodic images. Each functional takes the same structure, which r²SCAN+rVV10 in our DFT code relaxed, mostly from a learned potential's proposal. Each element's binding energies are tied to one measured line, so the functionals' agreement on their size shows little, and it's their changes between members that test them. The runs have a frozen core, and on our test molecules r²SCAN's 2p shifts of Al, Si, P and S were on average 6 to 7% larger than all-electron PySCF's, by up to 0.6 eV, and some metals' were off by as large a share or more. A small shift whose initial- and final-state parts nearly cancel can be off by a larger one. A member with unlike atoms of an element gives the sort that its note names. Unless the quantity names an element, that atom can be of another element from one member to the next, as the one that binds comes first. Outside metals each face has its own zero, its vacuum level, so a change of binding energy between faces includes that of their potentials, and spectra wouldn't show it as it stands. Members can differ in their site and coverage, and their own records have the known errors."], "members": [{"member": "Cl", "note": "1s of surface O bonded to Si, and to V of the species; its sort is unchecked against measurements", "r²SCAN": -0.61, "HSE06": -0.56, "PBEsol": -0.56}, {"member": "NMe₂", "note": "1s of surface O bonded to Si, and to V of the species; its sort is unchecked against measurements", "r²SCAN": -1.3, "HSE06": -1.29, "PBEsol": -1.23}], "agreement": {"margin": 0.1, "all methods": {"on_each_member's_sign": {"agree": 2, "disagree": 0}, "on_each_pair's_order": {"agree": 1, "disagree": 0}}, "HSE06 against r²SCAN": {"on_each_member's_sign": {"agree": 2, "disagree": 0}, "on_each_pair's_order": {"agree": 1, "disagree": 0}, "mean_difference": 0.03, "mean_absolute_difference_as_percent_of_the_mean_size": 3.1, "mean_absolute_difference_in_changes_between_members_as_percent_of_their_mean_size": 5.8}, "PBEsol against r²SCAN": {"on_each_member's_sign": {"agree": 2, "disagree": 0}, "on_each_pair's_order": {"agree": 1, "disagree": 0}, "mean_difference": 0.06, "mean_absolute_difference_as_percent_of_the_mean_size": 6.3, "mean_absolute_difference_in_changes_between_members_as_percent_of_their_mean_size": 2.9}}}]}